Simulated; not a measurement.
{"formula": "K3PaSn2S6", "space_group": "C2/m", "property": "point defect", "of": {"defect": "N on S's site", "site": ["S", "4i", 0.2609, 0, 0.7071]}, "method": {"name": "DD-RSH-CAM supercell at one k-point, with the atoms held where r²SCAN+rVV10 left them after a search in PBEsol, and corrected for its size", "program": "VASP 6.6.1, with our DFT code for the band gap and the permittivities, and pydefect 0.10.1 for the correction", "known_error": "Four deep acceptors' levels were 0.4 to 1.2 eV deeper than measured."}, "notes": ["Charges from +1 to −1 were calculated, in a supercell of 48 atoms whose images lie 11.2 Å apart. There, at one mean-value k-point, away from Γ, VASP relaxed eleven defect structures with PBEsol, and then, with r²SCAN+rVV10, the best at each charge that the defect held. A relaxation stops, often at its first step in the second functional, once it is predicted to gain under 4 meV more in the first or 8 meV in the second, and that gain is counted. One that runs out of steps may have up to 50 meV left. The size correction (after Kumagai and Oba) uses a static permittivity of 7 to 42 by axis. Of two sites it is on the one that is lowest at a charge of −1, by 0.03 eV in PBEsol. Its other charges were started only there, and on another site its levels may differ.", "Only the nearest neighbours are listed, so longer bonds may be left out.", "The remaining notes are on the crystal's structure and ground state.", "Few compounds of Pa have been made, so a missing competing phase is likelier than usual.", "The gap in r²SCAN+rVV10 is typically 20 to 30% too narrow, by our tests.", "With spin–orbit coupling a gap in r²SCAN+rVV10 is usually too narrow, so it needn't be nearer the real one than the gap without."], "caution": "Some of these results are doubtful; see the notes after them.", "values": {"host_band_gap_eV": 2.65, "stable_charges": [1, 0, -1], "transition_levels": [{"charges": "+1/0", "above_valence_band_eV": 0.02, "below_conduction_band_eV": 2.63}, {"charges": "0/-1", "above_valence_band_eV": 0.02, "below_conduction_band_eV": 2.63, "kind": "shallow acceptor"}]}, "structure": {"cell": {"a": 7.24, "b": 12.52, "c": 7.479, "beta": 108.74}, "sites": [["K", "2a", 0, 0, 0], ["K", "4g", 0, 0.3246, 0], ["Pa", "2d", 0, 0.5, 0.5], ["Sn", "4h", 0, 0.1653, 0.5], ["S", "4i", 0.2609, 0, 0.7071], ["S", "8j", 0.2228, 0.3454, 0.7049]], "relaxed_in": "r²SCAN+rVV10", "starting_structure": "a calculated one from the Alexandria database"}, "ground_state": {"method": "r²SCAN+rVV10", "program": "our DFT code", "energy_above_hull_meV_per_atom": 0, "magnetic_order": "none"}, "notes_on_the_results": {"notes": ["VASP then ran DD-RSH-CAM on four of the defect's structures and on the perfect cell, with the atoms held. Those are the states that were stable in r²SCAN or might become so, and the hybrid hasn't tested any other charge. The valence-band top is the perfect cell's highest level, moved by r²SCAN's step from its k-point to the true top, and the gap of 2.7 eV is DD-RSH-CAM's by our DFT code. These values leave out spin–orbit coupling, which narrows the ground state's gap by 0.16 eV. DD-RSH-CAM's share of exact exchange falls from 100% at short range to 16% at long range, which is the inverse of the crystal's electronic permittivity, and is half way between at 0.4 Å. Where a band edge is made of f levels, DD-RSH-CAM's gap can be far too wide. In our tests of CeO₂ and ThO₂, whose f shells are empty, it is 5.0 and 7.3 eV, where HSE06 gives 3.6 and 6.1.", "As the Fermi level rises through the gap, the defect's charge goes from +1 to 0, then −1. (+1/0) lies 0.02 eV above the valence-band top and 2.63 eV below the conduction-band bottom. (0/−1) is shallow: no deeper state of its hole was found, and a hydrogen-like model with a calculated band mass of 0.9 free-electron masses binds it by roughly 0.023 eV.", "Counting from the valence-band top, the study from r²SCAN+rVV10's energies, in HSE06's gap of 2.1 eV, has (0/−1) shallow, about 0.023 eV from the valence-band top by a hydrogen-like model.", "At a charge of −1, it has 1 Pa at 2.05 Å, 2 Sn at 2.37 Å and 1 K at 3.39 Å, where S had 1 Pa at 2.67 Å, 2 Sn at 2.89 Å and 2 K at 3.19 Å (of which 1 K is now 3.40 Å away), and lies 0.6 Å off the site. At a charge of +1, it has 1 S at 1.74 Å, 1 Pa at 2.07 Å and 1 Sn at 2.46 Å, where S had 1 Pa at 2.67 Å, 2 Sn at 2.89 Å and 2 K at 3.19 Å (of which 2 K are now 3.63 to 5.03 Å away and 1 Sn is now 3.76 Å away), and lies 1.9 Å off the site.", "At a charge of −1, DD-RSH-CAM leaves a force of 0.9 eV/Å, net of any in the perfect cell, on an atom, so that state might gain up to some tenths of an eV by relaxing.", "Much of the conduction-band bottom lies on Pa, whose 5f levels r²SCAN+rVV10 misplaces, so the defect's levels are less sure than usual.", "These further numbers aren't settled. Another state at a charge of 0 isn't counted, since some of the charge is in a band. If it is counted, then by DD-RSH-CAM's own states, at +1, 0 and −1, (0/−1) lies 0.30 eV above the valence-band top. The energy of so spread a hole depends on the cell. At its one k-point, the perfect crystal's highest filled level lies 0.00 eV below the valence-band top, and the hole gains up to 0.27 eV by exchange with itself.", "A shallow level's depth isn't the hybrid's own, since the model takes its mass and permittivity from the study in r²SCAN. The level (+1/0) lies so near the valence-band top that the charge +1 may not be stable."]}, "run_times": {"this_property": ["Our DFT code, r²SCAN DFPT permittivity and Born charges with their ground state (12 atoms, 84 k-points, 128-point k-mesh for the field's response in a reduced basis, 1,152-point k-mesh for the sum of the electric susceptibility): 3.5 min on 16 vCPUs (Intel Xeon).", "Our DFT code, RPA@r²SCAN dielectric matrix at one q-point with its ground state (12 atoms, 3 k-points, 1,339 empty bands, 150 eV screening cutoff): 30 s on 16 vCPUs (Intel Xeon).", "Our DFT code, DD-RSH-CAM single point (12 atoms, 60 k-points): 4.7 min on 16 vCPUs (Intel Xeon).", "Our DFT code, DD-RSH-CAM's screened stand-in single point with band energies (12 atoms, 60 k-points, bands at 4 k-points): 4.2 min on 16 vCPUs (Intel Xeon).", "Our DFT code, r²SCAN single point, 2 runs (12 atoms): 7 s (30 k-points) and 18 s (5×5×5 k-mesh) on 4 vCPUs (AMD EPYC).", "Our DFT code, r²SCAN single point with band energies, 2 runs (12 atoms, 30 k-points): 7 s (bands at 56 k-points) and 9 s (bands at 77 k-points) on 16 vCPUs (AMD EPYC).", "Our DFT code, r²SCAN single point with band energies (12 atoms, 63 k-points, bands at 4 k-points): 15 s on 4 vCPUs (AMD EPYC).", "Our DFT code, HSE06 single point with band energies (12 atoms, 60 k-points, bands at 4 k-points): 3.3 min on 16 vCPUs (Intel Xeon).", "Our DFT code, r²SCAN DFPT Γ-point phonons, permittivity and Born charges with their ground state (12 atoms, 84 k-points, 128-point k-mesh for the field's response in a reduced basis, 1,152-point k-mesh for the sum of the electric susceptibility): 14 min on 16 vCPUs (AMD EPYC).", "pydefect, finite-size charge corrections, 12 runs: 2 to 3 s each on 4 vCPUs, summing to 29 s.", "Its runs, timed or not, include those on the perfect crystal, and the semilocal search for the defect's structures."]}}